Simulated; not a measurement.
{"formula": "Ti5NbBi2", "space_group": "P-4m2", "property": "surface energy and work function", "of": {"face": "(0 0 1)", "terminations": ["Bi, with 2 Ti at 0.14 Å beneath it as cut", "Ti, with Bi at 1.26 Å beneath it as cut"]}, "method": {"name": "r²SCAN on a slab", "program": "dft", "known_error": "In our r²SCAN tests on four faces of Fe and Ni, work functions were 0.25 to 1.0 eV too low, and Fe's mean surface energy matched measurement; other magnets' are untested."}, "notes": ["The slab was started in the crystal's magnetic order, and no other was tried at the face.", "The surface stress is rough: in our test on one face of a metal, it went from 0.8 to 1.9 N/m with the mesh and the thickness.", "The moments are sizes, for each element's outermost atoms, however deep those lie. Each is within a sphere whose radius is about 0.4 of its atom's shortest bond, so a change in that bond at the face changes the value by that alone.", "The cut breaks 28.3 Ti–Ti (3.28 to 3.39 Å), 21.2 Ti–Bi (2.94 to 2.97 Å) and 3.5 Ti–Nb (2.66 Å) bonds per nm², for the two new faces together.", "The slab's two sides differ, so its energy and stress are their means, and any pair of numbers is in the order of the terminations.", "The slab is bare and stoichiometric. A learned potential (PET-OMat) chose its cut and starting positions, from which r²SCAN relaxed it, with its middle held. A reconstruction may have been missed, and no other thickness was tried.", "The values leave out spin–orbit coupling.", "The remaining notes are on the crystal's structure and ground state.", "r²SCAN can give a metal moments that are too large, or that the real one lacks, and can choose the wrong order."], "structure": {"cell": {"a": 5.321, "c": 5.318}, "sites": [["Ti", "1a", 0, 0, 0], ["Ti", "4k", 0.2473, 0.5, 0.2643], ["Nb", "1d", 0, 0, 0.5], ["Bi", "2g", 0, 0.5, 0.7628]], "relaxed_in": "r²SCAN", "starting_structure": "a guess, made by putting other elements into another crystal's structure, and relaxing or resizing it with learned potentials", "slab": {"atoms": 16, "thickness_A": 10.6, "surface_cell": {"a": 5.32, "b": 5.32, "gamma": 90.0}}}, "values": {"mean_surface_energy_J_per_m2": 1.46, "work_function_eV": [3.71, 3.04], "mean_tensile_surface_stress_averaged_over_directions_N_per_m": 1.4, "outer_atoms_move_out_from_slab_middle_A": [{"Bi": 0.16}, {"Ti": -0.16}], "moment_within_spheres_of_topmost_atoms_μB": [{"Ti": 0.66}, {"Ti": 1.13}], "their_moment_within_spheres_in_the_crystal_μB": [{"Ti": 0.68}, {"Ti": 0.61}]}, "ground_state": {"method": "r²SCAN", "program": "dft", "energy_above_hull_meV_per_atom": 26, "magnetic_order": "ferromagnetic"}, "notes_on_the_results": {"notes": ["Another cut of this face gives 1.41 J/m²."]}, "run_times": {"this_property": ["The learned potential PET-OMat, first guess at the structure, which DFT may not use (8 atoms): 9 s on 4 vCPUs (AMD EPYC).", "The learned potential PET-OMat, screening and relaxations of candidate slabs, 3 runs (at most 96 atoms): from 35 s (1 face) to 2.6 min (12 faces) on 16 vCPUs, summing to 3.8 min.", "r²SCAN relaxation in a fixed cell, 6 runs (spin-polarised, cell with vacuum): from 71 s (16 atoms, 49 k-points, 7 steps) to 4.2 min (32 atoms, 25 k-points, 7 steps) on 16 vCPUs (Intel Xeon), summing to 17 min.", "r²SCAN single point, 11 runs (spin-polarised): from 33 s (8 atoms, 1,573 k-points) to 8.6 min (32 atoms, 64 k-points, cell with vacuum) on 16 vCPUs (Intel Xeon), summing to 35 min.", "Together these used 15 vCPU-hours.", "These runs were for 6 cuts of its faces together."]}}